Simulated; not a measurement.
{"formula": "Ba2Ti5O9", "space_group": "Pmm2", "property": "magnetic ground state among collinear orders", "method": {"name": "r²SCAN+U (U = 1.4 eV on Ti)", "program": "dft", "known_error": "On oxides and halides with a U in our tests, it told rightly whether a magnet has a net moment or is an antiferromagnet in 158 of 184, missed measured ordered moments by 0.3 μB on average, and gave an order to 10 of 11 that really have none. Its competing phases and elements may have used one too. Put on one zero, their energies agreed within 0.13 meV per atom in nine of ten, but about one magnetic run in fifty ended in another state."}, "notes": ["The moments are spins alone, and a site's is that within a sphere whose radius is about 0.4 of its atom's shortest bond.", "A label such as Ti3 counts that element's sites, in the structure's order.", "A U can give moments to a compound with one d electron that really has none, as it does the metal SrVO₃, and VO₂, whose ions really pair.", "With a U, an order of the d orbitals can distort a crystal far more than it really does."], "caution": "Some of these results are doubtful; see the notes after them.", "structure": {"cell": {"a": 4.041, "b": 12.231, "c": 4.023}, "sites": [["Ba", "2g", 0, 0.3349, 0], ["Ti", "1a", 0, 0, 0.4984], ["Ti", "1c", 0.5, 0, 0.9988], ["Ti", "1d", 0.5, 0.5, 0.4855], ["Ti", "2h", 0.5, 0.1779, 0.4997], ["O", "1a", 0, 0, 0.9997], ["O", "1b", 0, 0.5, 0.511], ["O", "1d", 0.5, 0.5, 0.0204], ["O", "2g", 0, 0.1681, 0.5046], ["O", "2h", 0.5, 0.1683, 0.0076], ["O", "2h", 0.5, 0.3379, 0.5106]], "relaxed_in": "r²SCAN+U (U = 1.4 eV on Ti)", "starting_structure": "a calculated one, made by putting other elements into a structure from the Materials Project or the Crystallography Open Database and relaxing it with the learned potential PET-OMat"}, "values": {"magnetic_order": "antiferromagnetic", "kind_of_order_is_decided_in_this_method": true, "net_moment_μB_per_formula_unit": 0.0, "site_moments_μB": {"Ti3": [0.04, -0.04], "Ti1": [0.68, -0.68], "Ti2": [0.49, -0.49], "Ti4": [0.28, -0.28]}, "list_of_orders": [{"order": "the ground state's order (spins opposed in half of the Ti–Ti pairs at 2.86 Å, 1/4 at 2.95 Å, half of the bridged Ti–Ti pairs at 4.05 Å and none of the Ti–Ti pairs at 7.85 Å)", "energy_meV_per_magnetic_atom": -24}, {"order": "spins opposed in none of the Ti–Ti pairs at 2.86 Å, none at 2.95 Å, none of the bridged Ti–Ti pairs at 4.05 Å and all of the Ti–Ti pairs at 7.85 Å (0.5 μB on Ti)", "energy_meV_per_magnetic_atom": -0.3}, {"order": "parallel spins (0.6 μB on Ti)", "energy_meV_per_magnetic_atom": 0}, {"order": "spins opposed in half of the Ti–Ti pairs at 2.86 Å, half at 2.95 Å, all of the bridged Ti–Ti pairs at 4.05 Å and none of the Ti–Ti pairs at 7.85 Å", "energy_meV_per_magnetic_atom": 54}]}, "ground_state": {"method": "r²SCAN+U", "program": "dft", "energy_above_hull_meV_per_atom": 40}, "notes_on_the_results": {"notes": ["By their coarse meshes of k-points, the list's energies can be several meV off.", "The crystal's relaxation began in space group P4/mmm with 16 atoms in the primitive cell, and didn't keep that symmetry.", "The lowest calculated mixture of competing phases rests on the fitted energy of Ti, with which that metal's compounds are usually off by 0.1 eV for each of its atoms, and seldom by over 0.3. Alloys and other metal-rich compounds of Ti are left out in r²SCAN+U, and one of them might lower the mixture.", "Spins are opposed in half of the Ti1–Ti2 pairs at 2.85 Å and in all of the Ti1–Ti1 pairs at 4.02 Å. The spins form (001) layers 2.0 Å apart, two up and two down. In the usual tetragonal axes of the undistorted crystal, they are (100) layers. The pairs that O bridges at over 140° are Ti–O–Ti at 4.02 Å (173 to 180°), all opposed; and Ti–O–Ti at 4.04 Å (173 to 180°), all parallel.", "This is the lowest state found from 13 collinear starts. The list's distances and energies, per magnetic atom, are from rougher runs with fewer k-points, on the structure relaxed from parallel spins. With the two compared states relaxed and with the full k-points, this state lies 50 meV per magnetic atom below parallel spins. The list leaves out further states, from +32 up. The atoms that count as magnetic here are 2/5 of the Ti.", "This order ends lower than in the list, after a relaxation that shifts atoms by up to 0.07 Å.", "The electrons with a U may settle in several states, and this is the lowest that a search found in this cell. The orbitals with a U have less symmetry than the starting structure, and the atoms were free to follow."]}}